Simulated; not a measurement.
{"formula": "MgScGaO4", "space_group": "Imma", "property": "electric field gradients and quadrupole couplings", "method": {"name": "r²SCAN", "program": "dft", "known_error": "In our tests on 74 crystals, 83 quadrupole couplings of various elements lay typically 10% from the measured ones, and within 25% four times in five, though small ones can be far off."}, "notes": ["The gradients are for atoms at rest. Vzz is the tensor's principal value of largest size. A coupling is the size of eQVzz/h, for the isotope's tabulated quadrupole moment Q (Stone, IAEA, INDC(NDS)-0833, 2021). A site's number counts its element's sites in the structure's order.", "The remaining notes are on the crystal's structure and ground state.", "The gap in r²SCAN is typically 20 to 30% too narrow, by our tests."], "caution": "Some of these results are doubtful; see the notes after them.", "structure": {"cell": {"a": 5.943, "b": 6.068, "c": 8.454}, "sites": [["Mg", "4c", 0.25, 0.25, 0.25], ["Sc", "4a", 0, 0, 0], ["Ga", "4e", 0, 0.25, 0.6293], ["O", "8h", 0, 0.007, 0.2468], ["O", "8i", 0.2435, 0.25, 0.0031]], "relaxed_in": "r²SCAN", "starting_structure": "a calculated one from the Alexandria database"}, "values": {"sites": {"Mg": {"Vzz_1e21_V_per_m2": 0.57, "asymmetry": 0.36, "isotope": "25Mg", "quadrupole_coupling_size_MHz": 2.74, "highest_NQR_line_MHz": 0.801}, "Sc": {"Vzz_1e21_V_per_m2": -1.2, "asymmetry": 0.87, "isotope": "45Sc", "quadrupole_coupling_size_MHz": 6.4, "highest_NQR_line_MHz": 1.26}, "Ga": {"Vzz_1e21_V_per_m2": -1.98, "asymmetry": 0.77, "Vzz_axis": "along b", "isotope": "69Ga", "quadrupole_coupling_size_MHz": 8.17, "highest_NQR_line_MHz": 4.47}, "O1": {"Vzz_1e21_V_per_m2": 7.95, "asymmetry": 0.05, "isotope": "17O", "quadrupole_coupling_size_MHz": 4.92, "highest_NQR_line_MHz": 1.48}, "O2": {"Vzz_1e21_V_per_m2": 7.01, "asymmetry": 0.03, "isotope": "17O", "quadrupole_coupling_size_MHz": 4.34, "highest_NQR_line_MHz": 1.3}}}, "ground_state": {"method": "r²SCAN", "program": "dft", "energy_above_hull_meV_per_atom": 36, "magnetic_order": "none"}, "notes_on_the_results": {"notes": ["By Löwdin's projections, Ga's p orbital along the axis of Vzz holds 0.44 electrons, and the two across it 0.43 each on average. These counts move charge from anions to cations, so they compare only between sites with like neighbours, and to about 0.03 electron. In our tests an imbalance of under 0.2 electron followed the gradient poorly.", "Where the asymmetry is near 1, Vzz's sign and axis say little."]}, "run_times": {"this_property": ["r²SCAN single point with electric field gradients (14 atoms, 288 k-points): 14 s on 4 vCPUs (AMD EPYC).", "r²SCAN single point (14 atoms, 288 k-points): 19 s on 4 vCPUs (AMD EPYC).", "Together these used 2.2 vCPU-minutes."]}}